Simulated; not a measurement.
{"material": "amorphous SiO₂/largely crystalline HfO₂ with an oxide layer of 50% Be and 50% Tm", "family": "dipole layers between amorphous silica and largely crystalline hafnia", "design": {"dopant": "Be", "codopant": "Tm", "share": 50}, "added_cations_1e14_per_cm2": {"Be": 3.63, "Tm": 3.63}, "method": "Learned potentials made this structure. NEP89 quenched the two films, and PET-MAD relaxed them, and then, with every mass set to 25 u, melted the middle of the stack at 5000 K, held it at 3200 K for 4.5 ps, cooled it to 1400 K in 9 ps and then to 100 K, and relaxed it. r²SCAN in our DFT code at 500 eV (PAW, Γ point, dipole correction) then relaxed it for up to 12 steps, towards 0.12 eV/Å. Atoms tagged 0 stayed where the potentials put them, and those tagged 2 moved as one body. The undoped stacks' and crystalline oxides' values were calculated beforehand in our DFT code, with the same PAW files. A threshold shift is the vacuum step of a blank, which is the same stack with a layer of HfO₂, less this stack's. The learned potential is poor for open 4f shells, so it melted Lu in place of Tm, and only the DFT relaxation tells the two apart. There Tm is trivalent, with its 4f electrons held in the core, so their levels are left out of the gap.", "check_against_measurements": "This method missed its check: for six elements, differences between mean shifts were 0.32 V off, where 0.25 was allowed and predicting no change gives 0.44. That supports a large change's direction, and not its size. The other quantities are unchecked. No measured shift was compared for Be. No measured shift was compared for Tm.", "limits": "There is no silicon channel, gate metal or fixed charge, and the layer was put at the interface by hand. The potentials have no explicit long-range electrostatics. PET-MAD's energies favour large dipoles more than r²SCAN's do, so it probably exaggerates differences between layers. The slab's free faces can set its gap. The melt's height is fixed by an assumed volume for each oxide, which the added thickness mostly repeats.", "note": "This is one small glass. Its step scatters from glass to glass by 0.6 to 1.2 V, depending on the layer, so only the mean of many is a prediction. A state's shares are as our DFT code divides it among the atoms, and another division would give other shares.", "caution": "Some of these results are doubtful; see the notes after them.", "zero_of_the_shifts": "The blank only adds HfO₂ to HfO₂, which should shift nothing, yet its vacuum step lies 0.26 ± 0.05 V from that of the stack with no layer, for an unknown cause. So the zero of these shifts is unsure by about that much, and those from the blank were mostly more negative than the measured ones. This layer's mean shift is negative from the blank and positive from the stack with no layer, so the calculation doesn't show which way it moves a threshold.", "threshold_shift_of_all_cells_V": {"mean": -0.06, "standard_error": 0.083, "cells": 127, "mean_from_the_stack_with_no_layer": 0.203}, "left_out_of_the_mean_because": "the gap was under 0.2 eV", "r2SCAN": {"vacuum_step_hafnia_less_silica_eV": -3.107, "slab_gap_eV": 0.051, "highest_filled_state_shares": {"O": 0.96, "Si": 0.04, "Hf": 0.0, "Be": 0.0, "Tm": 0.0}, "lowest_empty_state_shares": {"O": 0.52, "Si": 0.02, "Hf": 0.25, "Be": 0.02, "Tm": 0.19}, "threshold_shift_V": 1.583, "largest_force_left_eV_per_angstrom": 0.056, "dopants": {"Be": {"effective_coordination_number": 3.39, "oxygen_bond_angstrom": 1.598, "share_of_its_oxygens_on_Si": 0.38, "share_of_its_oxygens_on_Hf": 0.62}, "Tm": {"effective_coordination_number": 5.02, "oxygen_bond_angstrom": 2.205, "share_of_its_oxygens_on_Si": 0.53, "share_of_its_oxygens_on_Hf": 0.58}}, "Si_O_Si_bridges": 41, "oxygens_on_one_Si": 14, "O_O_bonds": 0}, "structure_from_the_learned_potentials": {"cell_angstrom": [10.5, 10.5, 28.0], "elements": "O Si Si O O O Si O O O O Si O Si Si O Si Si O O O Si Si O O O O O O O O O Si O O O Si Si O O O Si O O O O Si O Si O Si O O O O Si O O Si Si O O Si Si O O Si O Si O O O Hf O O Hf O O Hf O O O Hf Hf Hf O O Hf O O Hf O O Hf O O O Hf O O O O O O Hf Hf O O O O O O O O O O O Hf Hf O O O O O O Hf Hf O O Hf O O Hf Hf Hf O O O O Hf O Hf Hf Hf O O Be O Be Tm Tm O Be O O Tm Tm O O Be O O", "tags": "110111100111101011111011101101111001010000000011000001100111110010010000122122112221122122111222111111122111211212221221112122122211222221111221111111111111111111", "positions_angstrom": [[2.682, 2.442, 11.531], [2.123, 6.919, 10.775], [0.545, 3.571, 8.718], [2.507, 0.36, 10.002], [10.441, 4.322, 9.968], [7.114, 3.699, 12.776], [3.228, 3.18, 12.84], [4.433, 6.752, 5.131], [5.133, 9.379, 5.627], [9.73, 1.276, 10.405], [4.895, 5.567, 9.341], [9.837, 5.667, 10.592], [8.931, 9.587, 10.598], [8.955, 9.348, 6.767], [5.102, 10.206, 12.049], [5.259, 4.156, 5.187], [9.787, 0.099, 11.594], [1.941, 7.641, 15.358], [0.834, 10.238, 11.987], [4.527, 1.909, 9.597], [6.016, 5.964, 12.067], [8.358, 6.497, 8.021], [2.254, 9.938, 11.269], [4.636, 3.846, 12.376], [2.104, 4.278, 13.402], [4.256, 7.725, 7.568], [8.914, 6.473, 9.551], [9.044, 5.18, 11.891], [6.817, 6.023, 7.945], [5.685, 1.061, 12.613], [0.364, 3.766, 19.092], [5.743, 8.923, 12.85], [5.652, 0.7, 9.303], [9.848, 2.943, 7.744], [9.446, 10.3, 7.981], [1.645, 9.2, 14.971], [4.066, 5.213, 5.565], [2.926, 1.905, 10.007], [5.896, 3.523, 7.597], [5.955, 1.586, 5.672], [10.474, 4.151, 5.454], [6.244, 3.152, 6.051], [1.408, 8.662, 7.804], [2.59, 8.597, 5.564], [10.284, 9.016, 5.842], [8.441, 7.936, 7.341], [6.059, 4.419, 11.697], [1.783, 2.615, 9.147], [6.064, 0.06, 6.285], [7.864, 3.404, 5.865], [1.165, 8.214, 6.271], [2.559, 4.74, 5.117], [1.379, 4.453, 7.62], [7.287, 0.932, 9.359], [3.459, 10.09, 12.382], [1.242, 4.994, 6.069], [0.971, 6.608, 6.1], [2.576, 6.34, 9.358], [8.638, 4.177, 13.077], [8.8, 0.286, 9.414], [5.325, 10.069, 10.445], [6.6, 4.097, 10.157], [9.262, 3.897, 6.529], [3.867, 6.323, 8.358], [2.322, 8.476, 10.697], [5.434, 0.229, 7.785], [4.122, 8.143, 5.97], [0.592, 6.535, 11.143], [6.134, 4.733, 8.658], [9.126, 5.378, 7.171], [7.634, 10.082, 6.128], [3.843, 5.244, 7.164], [2.231, 10.428, 18.841], [5.603, 7.752, 21.066], [5.602, 10.475, 20.872], [0.37, 2.357, 17.521], [9.102, 7.751, 21.064], [7.354, 5.266, 22.827], [9.154, 1.32, 14.717], [7.429, 6.419, 19.283], [9.105, 10.475, 20.873], [0.352, 2.825, 22.877], [9.102, 3.973, 22.454], [9.274, 10.088, 18.73], [9.076, 4.955, 18.734], [3.852, 5.266, 22.828], [9.101, 2.501, 21.064], [2.44, 0.551, 15.164], [3.852, 8.074, 22.879], [7.352, 2.824, 22.883], [7.411, 2.365, 17.459], [3.727, 3.896, 18.696], [8.847, 5.026, 14.457], [9.104, 9.222, 22.456], [0.353, 8.074, 22.879], [0.353, 0.016, 22.83], [3.68, 6.408, 18.997], [2.014, 4.917, 18.711], [3.58, 7.354, 15.28], [5.67, 6.312, 17.277], [7.397, 9.204, 19.029], [6.5, 7.296, 14.718], [0.662, 9.124, 18.862], [0.352, 5.266, 22.828], [2.103, 3.972, 22.454], [7.428, 7.656, 17.729], [1.744, 7.422, 16.988], [6.837, 10.104, 14.973], [7.352, 0.015, 22.83], [0.36, 1.117, 19.171], [1.427, 4.114, 16.836], [9.104, 5.226, 20.87], [3.936, 1.04, 19.285], [2.103, 10.474, 20.873], [5.603, 5.226, 20.871], [5.603, 2.501, 21.067], [7.338, 1.184, 19.182], [5.603, 3.972, 22.454], [7.352, 6.637, 21.354], [9.323, 8.368, 17.561], [1.254, 6.451, 14.446], [7.34, 3.83, 18.975], [2.103, 2.5, 21.065], [0.295, 6.383, 19.007], [3.853, 2.825, 22.88], [3.852, 1.386, 21.356], [5.495, 4.774, 18.668], [7.353, 8.074, 22.881], [2.102, 5.226, 20.871], [2.103, 9.222, 22.455], [5.724, 8.84, 17.146], [7.563, 2.31, 15.248], [0.352, 6.636, 21.353], [5.604, 9.222, 22.456], [0.351, 1.386, 21.354], [2.102, 7.752, 21.063], [3.852, 0.016, 22.831], [0.523, 1.949, 15.314], [3.408, 2.157, 14.12], [4.029, 7.557, 17.367], [8.429, 5.966, 17.029], [7.352, 1.386, 21.356], [3.852, 6.637, 21.353], [5.624, 10.385, 18.778], [9.195, 3.466, 17.156], [2.926, 6.492, 12.174], [5.741, 10.06, 16.119], [9.199, 0.878, 17.044], [6.625, 8.796, 14.21], [4.845, 7.095, 13.263], [0.436, 4.27, 14.938], [3.727, 9.138, 18.531], [0.346, 7.762, 18.101], [6.054, 3.793, 16.817], [4.274, 10.481, 15.422], [5.636, 1.562, 14.581], [7.071, 5.363, 15.588], [9.104, 0.278, 13.051], [2.025, 0.94, 17.077], [2.022, 5.816, 13.218], [9.639, 2.943, 13.439], [5.951, 0.912, 17.044]]}, "structure_after_r2SCAN": {"cell_angstrom": [10.5, 10.5, 28.0], "elements": "O Si Si O O O Si O O O O Si O Si Si O Si Si O O O Si Si O O O O O O O O O Si O O O Si Si O O O Si O O O O Si O Si O Si O O O O Si O O Si Si O O Si Si O O Si O Si O O O Hf O O Hf O O Hf O O O Hf Hf Hf O O Hf O O Hf O O Hf O O O Hf O O O O O O Hf Hf O O O O O O O O O O O Hf Hf O O O O O O Hf Hf O O Hf O O Hf Hf Hf O O O O Hf O Hf Hf Hf O O Be O Be Tm Tm O Be O O Tm Tm O O Be O O", "tags": "110111100111101011111011101101111001010000000011000001100111110010010000122122112221122122111222111111122111211212221221112122122211222221111221111111111111111111", "positions_angstrom": [[2.8, 2.42, 11.381], [2.193, 7.009, 10.685], [0.545, 3.571, 8.718], [2.736, 0.368, 9.82], [10.574, 4.397, 9.978], [7.042, 3.987, 12.841], [3.221, 3.323, 12.61], [4.433, 6.752, 5.131], [5.133, 9.379, 5.627], [9.802, 1.291, 10.322], [4.886, 5.547, 9.351], [9.927, 5.756, 10.523], [8.919, 9.62, 10.489], [8.955, 9.348, 6.767], [5.223, 10.526, 12.066], [5.259, 4.156, 5.187], [9.91, 0.046, 11.423], [2.066, 7.671, 15.075], [0.977, 10.188, 11.732], [4.596, 2.081, 9.447], [6.053, 6.168, 11.914], [8.358, 6.497, 8.021], [2.442, 9.99, 11.096], [4.621, 4.059, 12.274], [2.007, 4.359, 13.0], [4.256, 7.725, 7.568], [8.971, 6.535, 9.517], [9.022, 5.219, 11.725], [6.817, 6.023, 7.945], [5.725, 1.386, 12.685], [0.565, 3.924, 18.689], [5.94, 9.233, 12.762], [5.717, 0.86, 9.224], [9.848, 2.943, 7.744], [9.446, 10.3, 7.981], [1.802, 9.231, 14.713], [4.066, 5.213, 5.565], [3.005, 1.943, 9.831], [5.896, 3.523, 7.597], [5.955, 1.586, 5.672], [10.474, 4.151, 5.454], [6.244, 3.152, 6.051], [1.408, 8.662, 7.804], [2.59, 8.597, 5.564], [10.284, 9.016, 5.842], [8.441, 7.936, 7.341], [6.051, 4.61, 11.62], [1.754, 2.566, 9.089], [6.064, 0.06, 6.285], [7.864, 3.404, 5.865], [1.165, 8.214, 6.271], [2.559, 4.74, 5.117], [1.379, 4.453, 7.62], [7.345, 1.096, 9.26], [3.549, 10.274, 12.335], [1.242, 4.994, 6.069], [0.971, 6.608, 6.1], [2.562, 6.298, 9.324], [8.675, 4.168, 12.873], [8.809, 0.353, 9.348], [5.435, 10.352, 10.476], [6.648, 4.139, 10.157], [9.262, 3.897, 6.529], [3.867, 6.323, 8.358], [2.688, 8.507, 10.628], [5.434, 0.229, 7.785], [4.122, 8.143, 5.97], [0.653, 6.671, 11.119], [6.134, 4.733, 8.658], [9.126, 5.378, 7.171], [7.634, 10.082, 6.128], [3.843, 5.244, 7.164], [2.423, 10.553, 18.413], [5.785, 7.919, 20.625], [5.783, 10.642, 20.431], [0.562, 2.46, 17.128], [9.284, 7.918, 20.623], [7.536, 5.432, 22.386], [9.111, 1.205, 14.499], [7.641, 6.641, 18.831], [9.287, 10.642, 20.432], [0.534, 2.992, 22.436], [9.284, 4.14, 22.013], [9.469, 10.186, 18.324], [9.225, 5.135, 18.298], [4.033, 5.433, 22.386], [9.282, 2.668, 20.623], [2.588, 0.599, 14.744], [4.033, 8.241, 22.438], [7.534, 2.991, 22.442], [7.584, 2.542, 17.112], [3.853, 4.058, 18.258], [9.037, 5.028, 14.213], [9.286, 9.389, 22.015], [0.535, 8.241, 22.438], [0.535, 0.183, 22.389], [3.948, 6.55, 18.626], [2.143, 5.089, 18.242], [3.716, 7.426, 14.946], [5.841, 6.441, 16.848], [7.584, 9.363, 18.535], [6.743, 7.488, 14.462], [0.856, 9.246, 18.461], [0.533, 5.433, 22.386], [2.285, 4.139, 22.013], [7.625, 7.821, 17.2], [1.952, 7.443, 16.713], [7.344, 10.177, 14.828], [7.534, 0.182, 22.389], [0.552, 1.246, 18.767], [1.613, 4.176, 16.426], [9.286, 5.392, 20.429], [4.111, 1.194, 18.847], [2.285, 10.641, 20.432], [5.785, 5.393, 20.43], [5.785, 2.668, 20.626], [7.465, 1.354, 18.791], [5.785, 4.139, 22.013], [7.534, 6.804, 20.913], [9.544, 8.483, 17.125], [1.326, 6.493, 14.239], [7.459, 4.038, 18.537], [2.285, 2.667, 20.624], [0.431, 6.537, 18.612], [4.034, 2.992, 22.439], [4.034, 1.552, 20.914], [5.596, 4.948, 18.252], [7.535, 8.24, 22.44], [2.283, 5.392, 20.43], [2.284, 9.388, 22.014], [5.864, 9.016, 16.721], [7.679, 2.439, 14.988], [0.533, 6.803, 20.912], [5.785, 9.389, 22.015], [0.533, 1.553, 20.913], [2.284, 7.919, 20.622], [4.034, 0.183, 22.39], [0.553, 1.956, 14.978], [3.366, 2.418, 13.974], [4.241, 7.704, 16.982], [8.573, 6.08, 16.594], [7.533, 1.553, 20.915], [4.034, 6.804, 20.912], [5.787, 10.528, 18.349], [9.378, 3.583, 16.82], [3.019, 6.572, 12.07], [6.003, 10.264, 15.694], [9.317, 0.99, 16.732], [6.965, 8.961, 13.962], [4.904, 7.422, 12.998], [0.498, 4.187, 14.576], [3.914, 9.262, 18.176], [0.524, 7.89, 17.714], [6.094, 3.884, 16.366], [4.471, 10.686, 15.032], [5.56, 2.145, 14.611], [7.177, 5.482, 15.125], [9.301, 0.11, 12.906], [2.208, 1.043, 16.659], [2.019, 5.901, 12.985], [9.561, 2.852, 13.104], [6.092, 1.102, 16.645]]}, "notes_on_the_results": {"known_limit": "Where our DFT code holds a lanthanide's 4f shell in the core, it uses pslibrary's PAW files with an added f projector. That projector was set by agreement with VASP, so a repeat in VASP isn't wholly independent. "}, "run_times": ["melt and quench of 2 cells with the learned potential PET-MAD, 64 runs (162 atoms): 2,083 to 5,245 s each on 4 vCPUs (AMD EPYC, Intel Xeon).", "r²SCAN relaxation in our DFT code, 128 runs (162 atoms): 116 to 1,040 s each on 16 vCPUs (AMD EPYC, Intel Xeon).", "HSE06 single point in our DFT code, 4 runs (162 atoms): 441 to 1,067 s each on 16 vCPUs (AMD EPYC, Intel Xeon)."]}